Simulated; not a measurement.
{"formula": "Au4InGeSb2", "space_group": "Fmmm", "property": "electric field gradients and quadrupole couplings", "method": {"name": "r²SCAN", "program": "dft", "known_error": "These runs use's own PAW data, which differ from the ground state's."}, "notes": ["The gradients are for atoms at rest. Vzz is the tensor's principal value of largest size. A coupling is the size of eQVzz/h, for the isotope's tabulated quadrupole moment Q (Stone, IAEA, INDC(NDS)-0833, 2021). A site's number counts its element's sites in the structure's order.", "Spin–orbit coupling is left out, which can move the gradients at and beside Au, In and Sb. In our tests it moved some heavy elements' by next to nothing, and Bi's in Bi₂Se₃ by over half."], "caution": "Some of these results are doubtful; see the notes after them.", "structure": {"cell": {"a": 7.92, "b": 7.968, "c": 11.278}, "sites": [["Au", "8e", 0.25, 0.25, 0], ["Au", "8i", 0, 0, 0.2588], ["In", "4a", 0, 0, 0], ["Ge", "4b", 0, 0, 0.5], ["Sb", "8f", 0.25, 0.25, 0.25]], "relaxed_in": "r²SCAN", "starting_structure": "a calculated one from the Alexandria database"}, "values": {"sites": {"Au1": {"Vzz_1e21_V_per_m2": -6.36, "asymmetry": 0.07, "Vzz_axis": "along c (towards a neighbouring Sb)", "isotope": "197Au", "quadrupole_coupling_size_MHz": 84.2, "highest_NQR_line_MHz": 42.1}, "Au2": {"Vzz_1e21_V_per_m2": 13.2, "asymmetry": 0.06, "Vzz_axis": "along c (along its bonds to Ge and In)", "isotope": "197Au", "quadrupole_coupling_size_MHz": 175, "highest_NQR_line_MHz": 87.6}, "In": {"Vzz_1e21_V_per_m2": 7.42, "asymmetry": 0.03, "isotope": "115In", "quadrupole_coupling_size_MHz": 138, "highest_NQR_line_MHz": 23.1}, "Ge": {"Vzz_1e21_V_per_m2": 0.74, "asymmetry": 0.12, "isotope": "73Ge", "quadrupole_coupling_size_MHz": 3.49, "highest_NQR_line_MHz": 0.581}, "Sb": {"Vzz_1e21_V_per_m2": 2.55, "asymmetry": 0.18, "isotope": "121Sb", "quadrupole_coupling_size_MHz": 33.5, "highest_NQR_line_MHz": 10.0}}}, "ground_state": {"method": "r²SCAN", "program": "dft", "energy_above_hull_meV_per_atom": 91, "magnetic_order": "none"}, "notes_on_the_results": {"notes": ["By Löwdin's projections in the DFT code, Au1's d orbitals hold 9.61 electrons, and dxy + dx²−y² − (dxz + dyz)/2 − dz² is +0.02, with z along the axis of Vzz; Au2's d orbitals hold 9.60 electrons, and dxy + dx²−y² − (dxz + dyz)/2 − dz² is −0.02, with z along the axis of Vzz. These counts move charge from anions to cations, so they compare only between sites with like neighbours, and to about 0.03 electron. A positive imbalance makes Vzz more positive, but uneven p orbitals, which aren't counted, often outweigh it.", "The gradient at Au1 and Au2 is less sure than the known error says. Those of linear gold(I) were 11 to 38% too small, and those of square-planar gold(III) up to 1.9 mm/s off, most of all where the measured one is near zero.", "At In, Ge and Sb, a coarser mesh of k-points may change the gradient by up to a quarter, or by 0.04 × 10²¹ V/m² where it is small.", "The remaining notes are on the crystal's structure and ground state.", "The crystal's structure is within 0.1 Å of space group I4/mmm."]}, "run_times": {"this_property": ["r²SCAN single point with electric field gradients (8 atoms, 2,304 k-points): 2.9 min on 4 vCPUs (Intel Xeon).", "r²SCAN single point with electric field gradients on a coarser k-mesh as a check (8 atoms, 1,024 k-points): 37 s on 4 vCPUs (Intel Xeon).", "r²SCAN single point (8 atoms, 576 k-points): 31 s on 4 vCPUs (AMD EPYC).", "Together these used 16 vCPU-minutes."]}}